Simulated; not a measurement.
{"material": "amorphous SiO₂/largely crystalline HfO₂ with an oxide layer of 75% Nb and 25% B", "family": "dipole layers between amorphous silica and largely crystalline hafnia", "design": {"dopant": "Nb", "codopant": "B", "share": 25}, "added_cations_1e14_per_cm2": {"B": 1.81, "Nb": 5.44}, "method": "Learned potentials made this structure. NEP89 quenched the two films, and PET-MAD relaxed them, and then, with every mass set to 25 u, melted the middle of the stack at 5000 K, held it at 3200 K for 4.5 ps, cooled it to 1400 K in 9 ps and then to 100 K, and relaxed it. r²SCAN at 500 eV (PAW, Γ point, dipole correction) then relaxed it for up to 12 steps, towards 0.12 eV/Å. Atoms tagged 0 stayed where the potentials put them, and those tagged 2 moved as one body. The undoped stacks' and crystalline oxides' values were calculated beforehand in the DFT code, with the same PAW files. A threshold shift is the vacuum step of a blank, which is the same stack with a layer of HfO₂, less this stack's.", "check_against_measurements": "This method missed its check: for six elements, differences between mean shifts were 0.32 V off, where 0.25 was allowed and predicting no change gives 0.44. That supports a large change's direction, and not its size. The other quantities are unchecked. No measured shift was compared for B. No measured shift was compared for Nb.", "limits": "There is no silicon channel, gate metal or fixed charge, and the layer was put at the interface by hand. The potentials have no explicit long-range electrostatics. PET-MAD's energies favour large dipoles more than r²SCAN's do, so it probably exaggerates differences between layers. The slab's free faces can set its gap. The melt's height is fixed by an assumed volume for each oxide, which the added thickness mostly repeats.", "note": "This is one small glass. Its step scatters from glass to glass by 0.6 to 1.2 V, depending on the layer, so only the mean of many is a prediction. A state's shares are as the DFT code divides it among the atoms, and another division would give other shares.", "zero_of_the_shifts": "The blank only adds HfO₂ to HfO₂, which should shift nothing, yet its vacuum step lies 0.26 ± 0.05 V from that of the stack with no layer, for an unknown cause. So the zero of these shifts is unsure by about that much, and those from the blank were mostly more negative than the measured ones. This layer's mean shift is negative from the blank and positive from the stack with no layer, so the calculation doesn't show which way it moves a threshold.", "threshold_shift_of_all_cells_V": {"mean": -0.247, "standard_error": 0.063, "cells": 122, "mean_from_the_stack_with_no_layer": 0.011}, "r2SCAN": {"vacuum_step_hafnia_less_silica_eV": -1.255, "slab_gap_eV": 3.633, "highest_filled_state_shares": {"Si": 0.0, "O": 0.95, "Hf": 0.05, "Nb": 0.0, "B": 0.0}, "lowest_empty_state_shares": {"Si": 0.01, "O": 0.31, "Hf": 0.02, "Nb": 0.66, "B": 0.01}, "threshold_shift_V": -0.72, "largest_force_left_eV_per_angstrom": 0.545, "dopants": {"B": {"effective_coordination_number": 3.4, "oxygen_bond_angstrom": 1.411, "share_of_its_oxygens_on_Si": 0.29, "share_of_its_oxygens_on_Hf": 0.43}, "Nb": {"effective_coordination_number": 4.4, "oxygen_bond_angstrom": 1.909, "share_of_its_oxygens_on_Si": 0.33, "share_of_its_oxygens_on_Hf": 0.33}}, "Si_O_Si_bridges": 43, "oxygens_on_one_Si": 10, "O_O_bonds": 0}, "structure_from_the_learned_potentials": {"cell_angstrom": [10.5, 10.5, 30.0], "elements": "Si Si O O O Si O Si Si O O Si O O Si O O O O O O Si O O Si Si Si Si O O O Si O O O O Si O Si O O O O O Si O O O Si O O Si O Si O O Si O O O Si O Si O O O O O Si O Si O O O O Hf O Hf O Hf O O Hf O Hf Hf O O Hf O O O Hf O Hf O Hf O O O Hf O Hf O Hf Hf O Hf O O O O O O O O O O O O Hf O O O O Hf Hf O O Hf O O O Hf Hf Hf O Hf O O Hf O O O O Nb Nb O O Nb O O B Nb O O O O O Nb O O O O O O B O Nb O", "tags": "01101100010001111011011010111101100111011111110010010011101000001100010021211111222212222112121221111122111221211121212122121212122221222111221111111111111111111111111111", "positions_angstrom": [[5.265, 9.789, 6.438], [7.61, 5.73, 9.511], [4.488, 0.606, 15.417], [4.364, 3.748, 6.843], [8.706, 5.222, 10.636], [2.138, 5.318, 12.406], [2.082, 4.79, 7.494], [4.171, 7.804, 8.452], [0.012, 1.104, 7.165], [3.041, 9.378, 12.104], [4.382, 6.175, 8.171], [0.307, 8.926, 6.174], [2.952, 1.602, 7.648], [5.625, 3.183, 13.664], [9.716, 9.455, 11.128], [7.354, 7.237, 18.63], [7.518, 7.282, 12.777], [5.263, 8.869, 7.816], [9.915, 2.884, 11.098], [8.956, 0.385, 11.11], [6.665, 4.502, 8.964], [3.668, 8.014, 11.567], [1.802, 2.94, 9.368], [0.81, 10.486, 6.277], [8.607, 1.948, 11.299], [8.231, 9.89, 6.41], [1.423, 0.662, 14.299], [6.232, 6.84, 11.941], [2.776, 6.73, 11.942], [7.975, 2.353, 12.725], [0.596, 0.721, 8.663], [8.838, 5.188, 15.566], [5.918, 6.055, 17.096], [3.448, 6.298, 5.802], [4.139, 8.991, 5.512], [9.608, 8.958, 12.678], [1.997, 10.42, 11.495], [7.561, 2.291, 10.12], [2.056, 1.378, 8.981], [1.996, 3.263, 17.036], [9.203, 8.373, 10.021], [0.387, 2.192, 19.075], [6.605, 6.695, 10.37], [9.143, 6.628, 14.848], [10.127, 4.404, 10.576], [5.633, 5.514, 12.599], [1.498, 8.148, 5.382], [10.365, 4.466, 8.97], [7.188, 2.87, 14.044], [6.758, 9.815, 5.752], [2.825, 8.132, 7.593], [6.259, 3.16, 9.777], [8.307, 6.558, 8.263], [2.994, 7.885, 5.985], [3.873, 8.081, 9.977], [2.729, 0.683, 10.261], [4.947, 4.066, 12.488], [8.932, 0.849, 6.802], [0.785, 9.604, 10.838], [9.318, 9.075, 5.484], [3.603, 5.219, 7.063], [0.397, 2.699, 7.055], [4.455, 2.186, 7.45], [5.073, 0.924, 6.613], [5.391, 3.442, 11.086], [0.868, 5.015, 11.429], [5.297, 2.321, 8.849], [10.45, 8.149, 7.592], [1.056, 3.74, 8.163], [5.143, 7.988, 12.195], [9.045, 8.014, 8.421], [8.076, 9.159, 7.843], [2.058, 5.671, 24.558], [1.452, 0.874, 12.691], [9.054, 5.67, 24.554], [5.536, 8.761, 19.171], [3.837, 7.374, 18.675], [3.854, 5.984, 20.423], [5.588, 9.835, 20.945], [7.348, 0.761, 20.527], [9.047, 2.861, 24.614], [2.053, 0.42, 24.564], [0.305, 1.712, 24.192], [0.309, 0.458, 22.608], [9.186, 3.248, 19.298], [9.06, 9.55, 23.094], [9.059, 0.422, 24.566], [0.304, 3.185, 22.806], [3.806, 6.96, 24.19], [8.969, 7.101, 20.644], [7.289, 9.885, 19.02], [5.556, 8.11, 24.617], [7.267, 6.006, 20.526], [5.551, 0.42, 24.55], [2.04, 8.606, 19.236], [7.314, 0.453, 22.608], [2.057, 4.298, 23.087], [8.96, 4.557, 20.885], [2.056, 1.881, 20.838], [3.747, 2.264, 19.075], [5.545, 3.232, 19.199], [3.778, 9.871, 19.147], [9.051, 4.296, 23.088], [7.292, 5.707, 22.608], [0.29, 6.046, 20.448], [3.788, 0.796, 20.546], [5.699, 2.084, 17.368], [5.549, 4.3, 23.091], [2.058, 2.862, 24.615], [5.566, 7.165, 20.564], [2.056, 8.113, 24.616], [9.191, 1.519, 17.317], [9.094, 9.807, 20.891], [1.966, 9.809, 20.942], [7.31, 8.431, 22.805], [8.285, 5.584, 17.014], [5.551, 5.668, 24.569], [7.05, 4.864, 18.839], [3.794, 0.451, 22.603], [7.386, 2.358, 19.193], [5.557, 9.542, 23.087], [5.548, 2.86, 24.615], [0.29, 7.508, 19.009], [3.807, 8.427, 22.797], [9.135, 1.858, 20.809], [3.801, 1.711, 24.184], [2.037, 3.333, 19.282], [3.803, 3.175, 22.789], [5.502, 4.57, 20.903], [7.305, 6.96, 24.192], [0.309, 8.431, 22.795], [0.31, 5.708, 22.603], [7.298, 3.18, 22.796], [0.352, 0.744, 20.558], [0.309, 6.964, 24.186], [2.058, 9.548, 23.089], [3.81, 5.704, 22.606], [9.049, 8.605, 19.138], [0.31, 10.031, 18.906], [0.292, 4.664, 19.023], [7.302, 1.714, 24.186], [9.061, 8.11, 24.618], [3.897, 4.8, 18.697], [2.141, 7.086, 20.633], [2.17, 4.592, 20.886], [1.65, 4.784, 15.723], [4.08, 6.103, 16.953], [2.11, 8.904, 17.192], [9.258, 9.142, 17.118], [6.057, 0.7, 16.29], [3.994, 7.637, 15.714], [5.558, 1.841, 20.724], [7.18, 5.951, 17.809], [10.289, 0.181, 16.956], [10.264, 4.445, 15.781], [2.416, 9.913, 14.641], [3.713, 4.8, 15.717], [1.901, 6.114, 16.875], [3.327, 4.195, 12.459], [3.486, 9.382, 16.115], [5.34, 9.502, 17.143], [7.88, 4.208, 14.68], [7.4, 9.291, 14.896], [0.005, 0.264, 14.99], [7.196, 1.626, 15.067], [1.876, 2.133, 14.968], [1.926, 2.068, 16.361], [1.772, 0.893, 16.985], [8.496, 8.219, 14.035], [1.604, 5.43, 13.932]]}, "structure_after_r2SCAN": {"cell_angstrom": [10.5, 10.5, 30.0], "elements": "Si Si O O O Si O Si Si O O Si O O Si O O O O O O Si O O Si Si Si Si O O O Si O O O O Si O Si O O O O O Si O O O Si O O Si O Si O O Si O O O Si O Si O O O O O Si O Si O O O O Hf O Hf O Hf O O Hf O Hf Hf O O Hf O O O Hf O Hf O Hf O O O Hf O Hf O Hf Hf O Hf O O O O O O O O O O O O Hf O O O O Hf Hf O O Hf O O O Hf Hf Hf O Hf O O Hf O O O O Nb Nb O O Nb O O B Nb O O O O O Nb O O O O O O B O Nb O", "tags": "01101100010001111011011010111101100111011111110010010011101000001100010021211111222212222112121221111122111221211121212122121212122221222111221111111111111111111111111111", "positions_angstrom": [[5.265, 9.789, 6.438], [7.628, 5.722, 9.531], [4.978, -0.166, 15.126], [4.364, 3.748, 6.843], [8.721, 5.178, 10.644], [2.171, 5.232, 12.403], [2.082, 4.79, 7.494], [4.171, 7.804, 8.452], [0.012, 1.104, 7.165], [3.075, 9.311, 12.054], [4.382, 6.175, 8.171], [0.307, 8.926, 6.174], [2.952, 1.602, 7.648], [5.603, 3.084, 13.646], [9.745, 9.367, 11.096], [7.315, 6.679, 18.66], [7.481, 7.294, 13.018], [5.263, 8.869, 7.816], [9.917, 2.834, 11.086], [9.022, 0.316, 11.097], [6.665, 4.502, 8.964], [3.695, 7.93, 11.574], [1.811, 2.941, 9.361], [0.81, 10.486, 6.277], [8.621, 1.872, 11.251], [8.231, 9.89, 6.41], [1.353, 0.122, 14.334], [6.295, 6.8, 12.052], [2.763, 6.676, 11.963], [7.931, 2.208, 12.666], [0.596, 0.721, 8.663], [8.89, 4.983, 15.482], [5.958, 5.372, 17.154], [3.448, 6.298, 5.802], [4.139, 8.991, 5.512], [9.636, 8.77, 12.597], [1.971, 10.29, 11.46], [7.615, 2.227, 10.034], [2.056, 1.378, 8.981], [1.787, 2.836, 17.022], [9.171, 8.318, 10.009], [0.163, 1.666, 19.021], [6.693, 6.682, 10.478], [9.241, 6.44, 14.809], [10.136, 4.359, 10.581], [5.69, 5.443, 12.647], [1.498, 8.148, 5.382], [10.365, 4.466, 8.97], [7.163, 2.754, 13.987], [6.758, 9.815, 5.752], [2.825, 8.132, 7.593], [6.315, 3.128, 9.748], [8.307, 6.558, 8.263], [2.994, 7.885, 5.985], [3.909, 8.022, 9.986], [2.673, 0.69, 10.3], [4.993, 4.006, 12.469], [8.932, 0.849, 6.802], [0.81, 9.452, 10.735], [9.318, 9.075, 5.484], [3.603, 5.219, 7.063], [0.397, 2.699, 7.055], [4.455, 2.186, 7.45], [5.073, 0.924, 6.613], [5.518, 3.403, 11.092], [0.879, 4.952, 11.447], [5.297, 2.321, 8.849], [10.45, 8.149, 7.592], [1.056, 3.74, 8.163], [5.145, 7.902, 12.248], [9.045, 8.014, 8.421], [8.076, 9.159, 7.843], [2.044, 5.153, 24.567], [1.312, 0.513, 12.754], [9.04, 5.153, 24.563], [5.556, 8.241, 19.19], [3.891, 6.818, 18.645], [3.872, 5.431, 20.41], [5.644, 9.313, 20.974], [7.318, 0.2, 20.54], [9.033, 2.343, 24.623], [2.038, -0.098, 24.573], [0.291, 1.194, 24.201], [0.295, -0.059, 22.617], [9.053, 2.804, 19.454], [9.046, 9.032, 23.103], [9.044, -0.096, 24.574], [0.29, 2.667, 22.814], [3.792, 6.443, 24.199], [8.978, 6.557, 20.648], [7.34, 9.29, 19.053], [5.541, 7.592, 24.626], [7.243, 5.474, 20.543], [5.537, -0.098, 24.559], [2.072, 8.108, 19.184], [7.299, -0.065, 22.617], [2.042, 3.78, 23.096], [8.924, 4.063, 20.996], [1.936, 1.362, 20.769], [3.66, 1.738, 19.05], [5.505, 2.634, 19.12], [3.814, 9.313, 19.275], [9.037, 3.778, 23.097], [7.278, 5.189, 22.617], [0.354, 5.555, 20.482], [3.716, 0.3, 20.557], [5.691, 1.465, 17.359], [5.535, 3.782, 23.1], [2.044, 2.345, 24.624], [5.554, 6.633, 20.598], [2.042, 7.595, 24.625], [8.561, 0.426, 17.025], [9.093, 9.273, 20.915], [1.894, 9.298, 20.9], [7.296, 7.913, 22.814], [8.333, 5.259, 16.951], [5.537, 5.15, 24.578], [7.272, 4.281, 18.837], [3.78, -0.067, 22.612], [7.38, 1.767, 19.178], [5.542, 9.024, 23.096], [5.534, 2.343, 24.624], [0.345, 6.981, 19.042], [3.793, 7.909, 22.806], [9.064, 1.353, 20.916], [3.787, 1.193, 24.193], [1.898, 2.776, 19.243], [3.789, 2.657, 22.798], [5.533, 4.034, 20.864], [7.291, 6.442, 24.201], [0.295, 7.913, 22.804], [0.296, 5.19, 22.612], [7.284, 2.663, 22.804], [0.239, 0.203, 20.529], [0.294, 6.446, 24.195], [2.043, 9.031, 23.098], [3.796, 5.186, 22.615], [9.049, 8.002, 19.165], [0.186, 9.486, 18.852], [0.224, 4.16, 19.094], [7.287, 1.196, 24.195], [9.047, 7.593, 24.626], [3.922, 4.257, 18.676], [2.209, 6.589, 20.612], [2.156, 4.064, 20.854], [1.664, 4.442, 15.691], [4.138, 5.562, 16.975], [2.47, 8.632, 17.204], [9.393, 8.254, 17.077], [6.417, 0.254, 16.197], [4.147, 7.043, 15.679], [5.509, 1.304, 20.663], [7.251, 5.42, 17.817], [10.074, -0.536, 16.897], [10.273, 4.162, 15.688], [2.53, 9.59, 14.703], [3.663, 4.232, 15.766], [1.956, 5.715, 16.9], [3.38, 4.139, 12.356], [3.808, 8.861, 15.987], [5.394, 9.038, 17.201], [7.896, 4.097, 14.55], [7.608, 9.214, 15.048], [-0.046, -0.563, 14.921], [7.189, 1.558, 15.06], [1.567, 1.638, 15.001], [1.559, 1.641, 16.384], [1.288, 0.512, 17.039], [8.713, 8.142, 14.137], [1.694, 5.235, 13.952]]}, "run_times": ["melt and quench of 2 cells with the learned potential PET-MAD, 64 runs (170 atoms): 2,084 to 5,626 s each on 4 vCPUs (AMD EPYC, Intel Xeon).", "r²SCAN relaxation, 126 runs (170 atoms): 123 to 1,141 s each on 16 vCPUs (AMD EPYC, Intel Xeon).", "HSE06 single point, 4 runs (170 atoms): 560 to 1,243 s each on 16 vCPUs (Intel Xeon)."]}